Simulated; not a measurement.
{"property": "capture of carriers at a defect's level", "host": "wurtzite GaN", "formula": "GaN", "space_group": "P6_3mc", "defect": "S on a site of N next to a vacancy of Ga", "symbol": "S_N–v_Ga", "level": "(+1/0)", "series": ["Capture at the levels of S_N–v_Ga in wurtzite GaN", "Capture at the (+1/0) level of S_N in wurtzite GaN, alone and with a neighbouring defect", "Capture at the (+1/0) level of v_Ga in wurtzite GaN, alone and with a neighbouring defect"], "method": "Every value is calculated by DFT, and not measured, in our plane-wave PAW DFT code. Each is under its method's name: the screened hybrid HSE06; DD-r²SCAN, which is r²SCAN with a share of 1/ε∞ = 0.184 of unscreened exact exchange; the middle-range hybrid HISS; or plain r²SCAN, whose gap is too narrow. The cell has 156 sites, on r²SCAN's lattice, with one mean-value k-point and smooth cutoffs centred on 480 eV (HSE06 and HISS) and 510 eV (DD-r²SCAN and r²SCAN). Each charge's start came from a search of many sites, shapes and spins in r²SCAN and HSE06, on an earlier build. HSE06 relaxed those starts. To find two states that a downhill path joins, one charge's structure is then given the other charge and relaxed. Each method relaxed both states at those spins, and followed each along the line through the minima, with closed shells kept unpolarised. Lower electronic states were searched for at both minima's structures, and not at the other points. The points take a looser SCF tolerance than the default, which moved a test's energy by under 0.2 meV. Where the carrier leaves its orbital on the defect, the difference of the two curves is extended as a straight line. Levels have Kumagai and Oba's correction (Phys. Rev. B 89, 195205), and count from that method's own band edges. The ions beyond the cell are added, as a second vibration that a point charge displaces, to the relaxation energies, Huang–Rhys factors, light, barriers and cross-sections. Cross-sections follow Alkauskas, Yan and Van de Walle (Phys. Rev. B 90, 075202), on each method's anharmonic curves. All take HSE06's electron–phonon coupling with the bands within 26 meV of the edge, uncorrected for the cell's charge, and a point charge's Sommerfeld factor at HSE06's harmonic mean mass. That analysis is by our own code. There is no spin–orbit coupling, dispersion term, vibrational entropy or narrowing of the gap by vibrations.", "lab_check": {"result": "This kind missed most of the marks that were set before it was compared with measurements. Only its levels passed. The figures are HSE06's, mostly for Si, Ge and GaN, and no gate oxide or silicon nitride was checked.", "levels": "Passed in HSE06 and DD-r²SCAN, and missed in the other two. 55 of 57 were found, and missed by 0.13 eV on average (10% of the gap), and by up to 0.67. DD-r²SCAN's missed by 0.13, HISS's by 0.18 and r²SCAN's by 0.28. Differences within a host missed by 0.14 eV, which is 90% of their mean size, though those over 0.2 eV had the right sign in 93% of pairs. The only three in oxides (Ga₂O₃ and ZnO) were all about 0.4 eV too shallow (34 to 71% of their depth). HSE06's gaps of GaN and AlN are 8% too narrow, and the other hybrids' 5 to 16% too wide. Oxides' gaps may be further off.", "relaxation_energies": "Missed. 20 were too large by 0.17 eV on average (53% of the measured mean), as an offset and not a factor, and the other hybrids' were larger still. In GaN about 0.07 eV of that comes from how the measured ones are defined. Changes within a host were good to 28%, and those over 0.1 eV had the right sign in 96% of pairs. Ten phonon energies were 37% too low, largely as they leave out the ions beyond the cell.", "light": "Missed. All 16 energies were too low, by 0.45 eV on average (17%; DD-r²SCAN's missed by 12% and HISS's by 11%) and by up to 1.3 in ZnO, though changes over 0.2 eV within a host all had the right sign. Ten widths in GaN were within 11% on average, but their order was unreliable.", "cross_sections": "Missed badly. 30 of 44 got a value. The 16 that release under three times their relaxation energy were off by a median factor of 10, and by up to 10⁵. The other 14 were off by a median factor of about 6,000, and by up to 10¹⁰ or more, nearly all too low, as were all 7 at attractive centres.", "barriers": "Missed. The cross-sections' own had a value for only 11, which missed by 0.02 eV on average, or as much as their size. Of the 16 classical barriers on the curves, 8 were under 0.1 eV, and the rest were 0.12 to 2.3 eV. So a high barrier or a small cross-section here doesn't show that the real capture is slow."}, "known_error": "A random sample, of 69 levels of 25 defects, was repeated in HSE06 in a cell about twice as large, at one k-point. In gaps over 2 eV the levels moved by 0.3% of the gap on average, the relaxation energies by 1.5% of their mean and the barriers by 5% of theirs. In narrower gaps those were 1.3%, 7% and 27%, the last mostly in a few cases. Cross-sections typically moved under twofold, but at worst by over 10⁵ (in Ge). By the later, fuller set of those repeats, about one in nine distances between the minima, and one in seven Huang–Rhys factors, moved by 10% or more. Searching 26 crossings in all coordinates changed their barriers by about 20% of their mean, and lowered 5 by over 0.1 eV. In a small cell, VASP's HSE06 repeated 172 sums of the two relaxation energies to 0.3% of their mean in the wider gaps, and to 0.5% in the narrower. In one more it ended in another electronic state, and was 55% higher. A barrier that rests on an extended curve is rough. Searching 61 defects again, with three times the random moves, found a lower state at 7 of their 183 stable charges (4%).", "definitions": "Q is the mass-weighted distance along the straight line from the higher charge's minimum (x = 0) to the lower's (x = 1). A charge's relaxation energy is its energy at the other's structure above its own minimum. Its phonon energy is from the cell's curvature along Q about that minimum, and its Huang–Rhys factor counts the phonons in its relaxation. A barrier on the curves is the least classical energy at which the two states meet, with the carrier at its band's edge. Tunnelling or a crossing off the line can make a real activation energy far lower, and a repulsive centre's field adds to it. Marcus's is (released − λ)²/4λ, for the mean relaxation energy λ, where the two are within twofold. A capture is inverted if it releases more than the final charge's relaxation energy. Light's energies are vertical ones, between the level and that band's edge. They're given where they lie in the gap and both charges keep the carrier on the defect, and don't show that it glows. A width is at half height, for a Gaussian. It takes one vibration along the line for all those in the cell, and so is narrower than they would give wherever soft and stiff ones both take part. A cross-section is for direct capture by many phonons alone, into one final structure, and is the coefficient over √(3kT/m), with the density-of-states mass. It leaves out capture through excited or hydrogen-like states, other vibrations, Auger capture and light, so a real one can be far larger. The carrier is taken to be in its band, though many oxides trap holes by themselves. A host's atom between the sites, with an empty site beside it, has sometimes just swung aside by about 1 Å, with its bonds whole. A small v is a vacancy.", "notes_with_values_in_HSE06_unless_they_name_another_method": ["Some of these results are doubtful; see the notes after them."], "band_gap_eV": {"HSE06": 3.21, "DD-r²SCAN": 3.69, "HISS": 4.06, "r²SCAN": 2.36}, "level_above_valence_band_eV": {"HSE06": 1.16, "DD-r²SCAN": 1.46, "HISS": 1.61, "r²SCAN": 0.64}, "distance_between_the_minima_u½Å": {"HSE06": 1.74, "DD-r²SCAN": 1.75, "HISS": 1.77, "r²SCAN": 1.55}, "longest_move_of_an_atom_Å": {"HSE06": 0.11, "DD-r²SCAN": 0.11, "HISS": 0.11, "r²SCAN": 0.09}, "part_of_each_relaxation_energy_from_ions_beyond_the_cell_eV": 0.14, "states": [{"charge": 1, "net_spin_μB": 3, "structure_in_HSE06": "One S lies 0.47 Å from a 4-fold site of N, with 3 Ga at 2.29 Å. A 4-fold site of Ga is empty, 1.48 Å from the S.", "relaxation_energy_eV": {"HSE06": 0.6, "DD-r²SCAN": 0.63, "HISS": 0.69, "r²SCAN": 0.46}, "phonon_energy_meV": {"HSE06": 35, "DD-r²SCAN": 36, "HISS": 38, "r²SCAN": 33}, "Huang_Rhys_factor": {"HSE06": 15.0, "DD-r²SCAN": 15.0, "HISS": 16.0, "r²SCAN": 11.0}}, {"charge": 0, "net_spin_μB": 2, "structure_in_HSE06": "One S lies 0.42 Å from a 4-fold site of N, with 3 Ga at 2.26 to 2.28 Å. A 4-fold site of Ga is empty, 1.54 Å from the S.", "relaxation_energy_eV": {"HSE06": 0.57, "DD-r²SCAN": 0.64, "HISS": 0.71, "r²SCAN": 0.38}, "phonon_energy_meV": {"HSE06": 37, "DD-r²SCAN": 38, "HISS": 40, "r²SCAN": 33}, "Huang_Rhys_factor": {"HSE06": 13.0, "DD-r²SCAN": 15.0, "HISS": 16.0, "r²SCAN": 8.7}}], "electron_capture": {"reaction": "S_N–v_Ga(+1) + e⁻ → S_N–v_Ga(0)", "centre": "attractive", "energy_released_eV": {"HSE06": 2.06, "DD-r²SCAN": 2.23, "HISS": 2.45, "r²SCAN": 1.72}, "barrier_rests_on_an_extended_curve_in": "HSE06, DD-r²SCAN and HISS", "barrier_on_the_curves_eV": {"r²SCAN": "not found, as the level stops moving"}, "Marcus's_barrier_eV": {"HSE06": 0.92, "DD-r²SCAN": 0.99, "HISS": 1.08, "r²SCAN": 1.03}, "emitted_light_eV": {"HSE06": 1.48, "DD-r²SCAN": 1.59, "HISS": 1.73, "r²SCAN": 1.35}, "its_width_at_0_K_eV": {"DD-r²SCAN": 0.4, "HISS": 0.44, "r²SCAN": 0.3}, "absorbed_light_that_frees_the_carrier_eV": {"HSE06": 2.66, "DD-r²SCAN": 2.86, "HISS": 3.14, "r²SCAN": 2.18}, "doubts_on_the_cross_section": "In HSE06 the capture releases over three times its relaxation energy, where one vibration gives far too little, and other routes usually take over. The coupling along the line is very weak, as it is where symmetry forbids it, so other vibrations, or a band just past the edge, may carry the capture. An attractive centre often captures much faster through its hydrogen-like states.", "direct_multiphonon_cross_section_at_300_K_cm²": {"HSE06": 1.7e-23, "DD-r²SCAN": 1.2e-24, "HISS": "under 1e-24"}, "in_HSE06": {"coupling_eV_per_u½Å": 0.003, "coupling_taken_at": "S_N–v_Ga(0)", "Sommerfeld_factor_at_300_K": 7.4, "coefficient_at_300_K_cm³_per_s": 4.5e-16, "cross_section_cm²": {"150 K": 3.2e-24, "450 K": 1.4e-22}, "its_activation_energy_near_300_K_eV": 0.11}}, "hole_capture": {"reaction": "S_N–v_Ga(0) + h⁺ → S_N–v_Ga(+1)", "centre": "neutral", "energy_released_eV": {"HSE06": 1.16, "DD-r²SCAN": 1.46, "HISS": 1.61, "r²SCAN": 0.64}, "barrier_rests_on_an_extended_curve_in": "DD-r²SCAN and r²SCAN", "barrier_on_the_curves_eV": {"r²SCAN": 0.02}, "Marcus's_barrier_eV": {"HSE06": 0.14, "DD-r²SCAN": 0.27, "HISS": 0.29, "r²SCAN": 0.03}, "emitted_light_eV": {"HSE06": 0.56, "DD-r²SCAN": 0.83, "HISS": 0.92, "r²SCAN": 0.18}, "its_width_at_0_K_eV": {"HSE06": 0.4, "DD-r²SCAN": 0.41, "HISS": 0.43}, "absorbed_light_that_frees_the_carrier_eV": {"HSE06": 1.73, "DD-r²SCAN": 2.11, "HISS": 2.33, "r²SCAN": 1.02}, "direct_multiphonon_cross_section_at_300_K_cm²": {"HSE06": 2e-16, "DD-r²SCAN": 1.2e-17, "HISS": 6.6e-18}, "its_range_among_the_hybrids_in_decades": 1.5, "in_HSE06": {"coupling_eV_per_u½Å": 0.076, "coupling_taken_at": "S_N–v_Ga(0)", "Sommerfeld_factor_at_300_K": 1.0, "coefficient_at_300_K_cm³_per_s": 2e-09, "cross_section_cm²": {"150 K": 1.3e-16, "450 K": 3.4e-16}, "its_activation_energy_near_300_K_eV": 0.03}}, "agreement_between_methods": {"the_level_lies": {"in the gap's lower half": "HSE06, DD-r²SCAN, HISS and r²SCAN"}, "the_lower_barrier_on_the_curves_is": {"the hole's": "HSE06, DD-r²SCAN and HISS"}, "the_electron's_capture_is": {"inverted": "HSE06, DD-r²SCAN, HISS and r²SCAN"}, "the_hole's_capture_is": {"inverted": "HSE06, DD-r²SCAN, HISS and r²SCAN"}, "range_of_λ_among_the_hybrids_as_percent_of_its_mean": 18}, "atoms_in_HSE06": {"orbital_that_takes_the_carrier": "By Löwdin's projections at x = 0.5 and one k-point, which can make like atoms differ, it has 68% on N2 (mostly p), and 4% on the half of the atoms that is furthest from the defect.", "bonds_and_near_distances_that_change_most_Å_from_+1_to_0": ["Ga4–N2 1.941 → 1.854", "N3–N2 3.658 → 3.572", "N2–N1 3.652 → 3.567", "Ga6–N2 1.928 → 1.857", "N2–Ga5 1.928 → 1.857", "N4–Ga4 1.929 → 1.972", "Ga6–N6 1.941 → 1.978", "Ga5–N5 1.940 → 1.977", "N1–S1 3.046 → 3.080"], "shortest_distances_between_a_vacancy's_neighbours_Å": ["N–S 3.05 → 3.03 (3.18 in the perfect crystal)", "N–S 3.05 → 3.08 (3.18 in the perfect crystal)", "N–S 3.05 → 3.08 (3.18 in the perfect crystal)", "N–N 3.65 → 3.57 (3.18 in the perfect crystal)", "N–N 3.66 → 3.57 (3.18 in the perfect crystal)", "N–N 3.65 → 3.66 (3.18 in the perfect crystal)"], "columns": "atom | place at x = 0, in Å from the defect's middle | move to x = 1, in Å | moments at x = 0 and 1, in μB | Bader charges likewise", "nearest_atoms": ["S1 | 0.00 0.00 0.74 | -0.03 -0.02 0.06 | 0.11 0.06 | -0.97 -0.96", "N1 | 0.00 -2.11 -1.46 | 0.00 -0.01 0.00 | 0.75 0.75 | -1.22 -1.21", "N2 | 1.83 1.05 -1.46 | -0.09 -0.05 0.02 | 0.75 0.02 | -1.22 -1.66", "N3 | -1.83 1.05 -1.46 | -0.01 0.00 0.00 | 0.75 0.75 | -1.22 -1.21", "Ga1 | 0.00 -2.00 1.86 | -0.01 0.00 0.02 | 0.01 0.01 | 1.62 1.61", "Ga2 | 1.73 1.00 1.87 | -0.01 -0.01 -0.02 | 0.01 0.01 | 1.62 1.61", "Ga3 | -1.73 1.00 1.87 | 0.00 -0.01 0.02 | 0.01 0.01 | 1.62 1.61", "N4 | 0.00 0.00 -3.96 | 0.01 0.01 -0.01 | 0.02 0.01 | -1.67 -1.67", "Ga4 | 1.60 0.92 -3.38 | 0.02 0.01 0.09 | 0.03 0.00 | 1.70 1.69", "Ga5 | 1.60 2.82 -0.72 | 0.01 -0.09 -0.05 | 0.03 0.00 | 1.70 1.69", "Ga6 | 3.24 -0.03 -0.72 | -0.07 0.06 -0.05 | 0.03 0.00 | 1.70 1.69", "N5 | 1.61 2.80 1.22 | 0.00 -0.01 -0.01 | 0.00 0.00 | -1.68 -1.68", "N6 | 3.24 -0.01 1.23 | 0.00 0.00 -0.01 | 0.00 0.00 | -1.68 -1.68"]}, "curves_in_HSE06": {"columns": "x | Q in u½Å | the cell's energy in eV above its own minimum, of S_N–v_Ga(+1) | of S_N–v_Ga(0). Brackets mark a point that the curve leaves out, as one charge's electrons are changing their state there or before it, and a dash one that wasn't obtained.", "points": ["-2.49 | -4.34 | 2.584 | –", "-1.80 | -3.14 | 1.389 | –", "-1.16 | -2.03 | 0.592 | –", "-0.55 | -0.97 | 0.137 | (0.649)", "0.00 | 0.00 | 0.000 | (0.429)", "0.25 | 0.44 | 0.028 | 0.267", "0.50 | 0.87 | 0.114 | 0.122", "0.75 | 1.31 | 0.257 | 0.031", "1.00 | 1.74 | 0.456 | 0.000", "1.53 | 2.67 | 1.059 | 0.147", "2.07 | 3.61 | (1.840) | 0.607", "2.61 | 4.56 | – | 1.405", "3.18 | 5.54 | – | 2.603"]}, "host_crystal": {"primitive_cell_Å": ["3.1839 0.0000 0.0000", "-1.5920 2.7574 0.0000", "0.0000 0.0000 5.1846"], "supercell_matrix": [[3, -1, 1], [-2, -3, 2], [1, -2, -2]], "nearest_image_Å": 12.6, "means_over_directions_in_r²SCAN": {"optical_permittivity": 5.43, "static_permittivity": 9.95, "mean_longitudinal_optical_phonon_meV": 91}, "masses_of_one_band_and_valley_in_HSE06": {"electron": {"density_of_states": 0.2, "harmonic_mean": 0.2}, "hole": {"density_of_states": 1.4, "harmonic_mean": 0.51}}}, "notes_on_the_results": {"notes_with_values_in_HSE06_unless_they_name_another_method": ["In the search for starts S_N–v_Ga(+1) had another spin within 0.1 eV, so its spin is undecided.", "This S_N–v_Ga(0) lies 0.03 eV above the lowest that was found at that charge. The level between the two charges' lowest states is at 1.13 eV from the valence band's edge.", "In HSE06 the carrier changes its orbital on the defect between the minima. The curves keep to one orbital, so barriers beyond that change are less sure.", "In r²SCAN the level stops moving along the line before it reaches the conduction band. An excited state, which an extended curve may follow, or other motions could still take it there, so this doesn't show that electrons are captured slowly.", "In r²SCAN the carrier moves to other atoms on the way to the conduction band, and the curves follow it. Its first orbital might still reach the band."]}, "run_times": ["HSE06 relaxation and search for lower electronic states in our DFT code, 3 runs (155 atoms): 27 to 40 s each on one H100.", "HSE06 in our DFT code: both charges' relaxations, the points of both curves, and the searches for lower electronic states (155 atoms): 188 s on one H100.", "HSE06 relaxation of the perfect supercell, and band edges in the primitive cell, in our DFT code (156 atoms): 19 s on one H200.", "HSE06 electron–phonon couplings with the band edges in our DFT code (155 atoms): 150 s on one H100.", "DD-r²SCAN in our DFT code: both charges' relaxations, the points of both curves, and the searches for lower electronic states (155 atoms): 246 s on one H100.", "DD-r²SCAN relaxation of the perfect supercell, and band edges in the primitive cell, in our DFT code (156 atoms): 17 s on one H200.", "HISS in our DFT code: both charges' relaxations, the points of both curves, and the searches for lower electronic states (155 atoms): 263 s on one H100.", "HISS relaxation of the perfect supercell, and band edges in the primitive cell, in our DFT code (156 atoms): 28 s on one H200.", "r²SCAN in our DFT code: both charges' relaxations, the points of both curves, and the searches for lower electronic states (155 atoms): 926 s on 32 vCPUs (Intel Xeon 6975P-C).", "r²SCAN relaxation of the perfect supercell, and band edges in the primitive cell, in our DFT code (156 atoms): 12 s on one H200."]}